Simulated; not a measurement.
{"formula": "Sr2CoSnO6", "space_group": "P4/mmm", "property": "Mössbauer parameters", "of": {"nucleus": "119Sn"}, "method": {"name": "r²SCAN", "program": "dft", "known_error": "In our tests its isomer shifts missed 27 measured ones by 0.12 mm/s on average, and its splittings were typically a quarter off, and too large for tin(II)."}, "notes": ["The parameters are for atoms at rest. Velocities are for the γ ray of 23.87 keV. They are calculated without the U, on the structure and in the magnetic order that r²SCAN+U gave. The splitting has the sign of eQVzz, for the excited level's tabulated quadrupole moment Q of −132 mb (Stone, IAEA, INDC(NDS)-0833, 2021).", "The hyperfine field rests on the calculated magnetic order, leaves out its orbital and dipolar parts, and isn't given as a value. At Sb in Pd₂MnSb it was 15% too large (Phys. Rev. C 13, OSTI 7362589).", "The isomer shift is against CaSnO₃ or SnO₂, from the density at the nucleus by a straight line that is fitted to the measured shifts of 27 sites. How well it ranks similar crystals hasn't been tested.", "Spin–orbit coupling is left out, which can move the gradients at and beside Sn. In our tests it moved some heavy elements' by next to nothing, and Bi's in Bi₂Se₃ by over half.", "The gradients are those of the magnetic state, whose order, uneven filling of the orbitals or slight distortion can give a site a gradient or an asymmetry that the structure's symmetry forbids.", "The remaining notes are on the crystal's structure and ground state.", "r²SCAN+U can choose the wrong magnetic order, or give one to a crystal that really has none."], "caution": "The crystal's structure or ground state is in some doubt; see the notes after the results.", "structure": {"cell": {"a": 3.998, "c": 7.757}, "sites": [["Sr", "2g", 0, 0, 0.2279], ["Co", "1c", 0.5, 0.5, 0], ["Sn", "1d", 0.5, 0.5, 0.5], ["O", "2e", 0, 0.5, 0.5], ["O", "2f", 0, 0.5, 0], ["O", "2h", 0.5, 0.5, 0.2344]], "relaxed_in": "r²SCAN+U (U = 2.3 eV on Co)", "starting_structure": "a calculated one from the Alexandria database"}, "values": {"sites": {"Sn": {"isomer_shift_mm_per_s": -0.04, "quadrupole_splitting_mm_per_s": -0.72, "Vzz_1e21_V_per_m2": 8.65, "asymmetry": 0.05, "Vzz_axis": "along c (towards a neighbouring O)", "contact_hyperfine_field_T": null}}}, "ground_state": {"method": "r²SCAN+U", "program": "dft", "energy_above_hull_meV_per_atom": 74, "magnetic_order": "antiferromagnetic"}, "notes_on_the_results": {"notes": ["At Sn the calculation gives a contact hyperfine field of size 16.7 T.", "By Löwdin's projections, Sn's valence shell holds 0.71 s and 1.50 p electrons, of which the p orbital along the axis of Vzz holds 0.49 electrons, and the two across it 0.50 each on average. These counts move charge from anions to cations, so they compare only between sites with like neighbours, and to about 0.03 electron. In our tests an imbalance of under 0.2 electron followed the gradient poorly. In a few test crystals an s electron was worth about +3.6 mm/s of shift, and a p electron −0.4.", "The remaining notes are on the crystal's structure and ground state.", "In its magnetic order, a distortion shifts atoms by up to 0.01 Å, which is averaged out in the structure that is given.", "The electrons with a U may settle in several states, and this is the lowest that a search found in this cell.", "The crystal comes out as a metal with its U, which suits insulators: a U favours moments, and an order of charges or orbitals that would open a gap can be missed."]}, "run_times": {"this_property": ["r²SCAN single point (40 atoms, 16 k-points, spin-polarised): 1.9 min on 4 vCPUs (AMD EPYC).", "r²SCAN single point, 2 runs (40 atoms, 180 k-points, spin-polarised): 1.9 to 2.7 min each on 16 vCPUs (AMD EPYC).", "r²SCAN single point with electric field gradients, 2 runs (40 atoms, spin-polarised): 85 s (112 k-points) and 2.5 min (200 k-points) on 16 vCPUs (AMD EPYC).", "Together these used 2.4 vCPU-hours."]}}